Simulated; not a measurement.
{"formula": "KTlHgF6", "space_group": "P312", "property": "refractive index and optical absorption", "method": {"name": "r²SCAN by independent particles, moved to HSE06's gap, without excitons, local fields, phonons or spin–orbit coupling", "program": "dft", "known_error": "In our tests on 54 crystals with direct gaps over 1.2 eV, it missed the refractive index measured below the gap by 3% on average, while Abbe numbers were about a quarter too high, and absorption near the edge was often only half the measured."}, "notes": ["If p, d or f levels of Tl and Hg form a band edge, spin–orbit coupling mixes them, which can brighten a weak or forbidden transition, though not one that parity forbids, and can shrink the spread between polarisations.", "The onsets rest on HSE06's gap, which is too narrow in such halides, and leave out excitons, which lower a real edge and so take back part of that error. In our tests on five, that gap lay from 1.5 eV under the measured edge of absorption to 0.3 above it.", "The remaining notes are on the crystal's structure and ground state.", "The gap of a halide in r²SCAN is typically 25 to 35% too narrow, by our tests.", "With spin–orbit coupling a gap in r²SCAN is usually too narrow, so it needn't be nearer the real one than the gap without."], "caution": "Some of these results are doubtful; see the notes after them.", "structure": {"cell": {"a": 6.047, "c": 5.299}, "sites": [["K", "1a", 0, 0, 0], ["Tl", "1d", "1/3", "2/3", 0.5], ["Hg", "1f", "2/3", "1/3", 0.5], ["F", "6l", 0.0167, 0.3723, 0.7168]], "relaxed_in": "r²SCAN", "starting_structure": "a calculated one from the Alexandria database"}, "values": {"refractive_index_at_long_wavelengths": 1.53, "electronic_permittivity": 2.33, "refractive_index_at_589_nm": 1.54, "refractive_index_at_589_nm_by_polarisation": {"across c": 1.56, "along c": 1.51}, "birefringence_at_long_wavelengths": 0.047, "birefringence_at_589_nm": 0.051, "abbe_number": 41, "onset_of_direct_absorption_at_1_per_μm_eV": 4.76, "onset_above_band_gap_eV": 0.6, "onset_of_direct_absorption_at_10_per_μm_eV": 6.0, "direct_absorption_at_589_nm_per_μm": 0, "efficiency_of_an_ideal_solar_cell_0.5_μm_thick_by_direct_absorption_percent": 0.0}, "ground_state": {"method": "r²SCAN", "program": "dft", "energy_above_hull_meV_per_atom": 54, "magnetic_order": "none"}, "notes_on_the_results": {"notes": ["Every transition is moved up by 1.34 eV, which makes the least direct gap 4.30 eV, as in HSE06. The band gap in HSE06 is 4.17 eV, and without phonons nothing is absorbed between the two.", "The transition across r²SCAN's least direct gap, at Γ, is weak: its Kane energy 2|p|²/m is 0.03 eV, as a mean over polarisations (0.04 across c and 0.00 along c). That is summed over the 2 transitions within about 0.03 eV of the lowest. The first transition at that point whose mean Kane energy is 1 eV or more lies 1.18 eV higher.", "Direct absorption that is under 1 per μm, but can still matter in a thick piece, begins at the least direct gap of 4.30 eV.", "Some polarisation reaches 1 per μm at 4.64 eV, and at 5.46 eV all of them do, a spread of 0.81 eV. By axis, it is first reached at 4.64 eV across c and 5.46 eV along c.", "Up to 11 eV, the mean ε₂, smoothed by 0.1 eV, has peaks of 1.9 at 7.1 eV, 1.6 at 8.0 eV and 1.2 at 9.4 eV.", "Spin–orbit coupling, which is left out, narrows the least direct gap by 0.15 eV, and may move the onsets by as much."]}, "run_times": {"this_property": ["HSE06 single point with band energies (9 atoms, 80 k-points, bands at 4 k-points): 30 s on 16 vCPUs (Intel Xeon).", "r²SCAN single point with independent-particle optics (9 atoms, 150 k-points, 76 bands, k·p interpolation between the k-points): 47 s on 4 vCPUs (Intel Xeon).", "r²SCAN single point with independent-particle optics (9 atoms, 150 k-points, 1 k-point for the optics, 17 empty bands): 18 s on 4 vCPUs (Intel Xeon).", "Together these used 12 vCPU-minutes."]}}